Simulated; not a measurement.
{"formula": "MgPd2PtO6", "space_group": "Cmmm", "property": "point defect", "of": {"defect": "O vacancy", "site": ["O", "8p", 0.2101, 0.3737, 0]}, "method": {"name": "HSE06 supercell at one k-point, with the atoms held where r²SCAN left them after a search in PBEsol, and corrected for its size", "program": "VASP 6.6.1, with our DFT code for the band gap and the permittivities, and pydefect 0.10.1 for the correction", "known_error": "Seven anion vacancies' levels were 0.5 eV from measured ones on average; those tests had no host whose gap r²SCAN closes."}, "caution": "Some of these results are doubtful; see the notes after them.", "structure": {"cell": {"a": 7.094, "b": 9.887, "c": 3.153}, "sites": [["Mg", "2a", 0, 0, 0], ["Pd", "4f", 0.25, 0.25, 0.5], ["Pt", "2b", 0.5, 0, 0], ["O", "4j", 0, 0.149, 0.5], ["O", "8p", 0.2101, 0.3737, 0]], "relaxed_in": "r²SCAN", "starting_structure": "a calculated one from the Open Quantum Materials Database"}, "values": {"host_band_gap_eV": 0.49, "stable_charges": [0, -1], "further_charges_may_be_stable": true, "transition_levels": [{"charges": "0/-1", "above_valence_band_eV": null, "below_conduction_band_eV": null}]}, "ground_state": {"method": "r²SCAN", "program": "our DFT code", "energy_above_hull_meV_per_atom": 39, "magnetic_order": "none"}, "notes_on_the_results": {"notes": ["Charges from +2 to −2 were calculated, in a supercell of 80 atoms whose images lie 9.5 Å apart. There, at one mean-value k-point, away from Γ, VASP relaxed ten defect structures with PBEsol, and then, with r²SCAN, the best at each charge that the defect held. A relaxation stops, often at its first step in the second functional, once it is predicted to gain under 4 meV more in the first or 8 meV in the second, and that gain is counted. One that runs out of steps may have up to 50 meV left. The size correction (after Kumagai and Oba) uses a static permittivity of 18 to 28 by axis, from our DFT code's perturbation theory with r²SCAN. That functional gives this crystal a direct gap of only 0.07 eV, so the permittivity is a rough one, from a coarse k-mesh that avoids the points of high symmetry. Of two sites it is on the one that is lowest at a charge of +2, by 0.03 eV in PBEsol. Its other charges were started only there, and on another site its levels may differ.", "VASP then ran HSE06 on three of the defect's structures and on the perfect cell, with the atoms held. Those are the states that were stable in r²SCAN or might become so, and the hybrid hasn't tested any other charge. The valence-band top is the perfect cell's highest level, moved by r²SCAN's step from its k-point to the true top, and the gap of 0.5 eV is HSE06's by our DFT code. Spin–orbit coupling is left out, and may narrow that gap by up to a few tenths of an eV.", "As the Fermi level rises through the gap, the defect's charge goes from 0 to −1. (0/−1) isn't settled: at a charge of 0, a further hole may well be held like the one before it, but this method can't show by how much. It isn't known whether the defect can turn positive.", "Counting from the valence-band top, the study from r²SCAN's energies, in the same gap, has (0/−1) at 0.16 eV.", "At a charge of −1, with one unpaired electron and 52% of the atoms' spin on two Pd, its nearest Pt (at first 1.94 Å away) moves about 0.25 Å inwards, and its 2 nearest Pd (at first 2.02 Å away) move about 0.15 Å inwards.", "At a charge of −2, HSE06 leaves a force of 0.9 eV/Å, net of any in the perfect cell, on an atom of a localised state that misses being stable by 0.27 eV, so that state might gain up to some tenths of an eV by relaxing.", "These further numbers aren't settled. By HSE06's own states, at 0, −1 and −2, (0/−1) lies 0.05 eV inside the valence band.", "In r²SCAN the crystal's bands meet or nearly do, so its step to the valence-band top is rough.", "The remaining notes are on the crystal's structure and ground state.", "In r²SCAN, a gap as narrow as this crystal's is often half the real one, or less.", "Spin–orbit coupling takes the ground state's density of states at the Fermi level from 0.00 to 0.06 per eV per atom."]}, "run_times": {"this_property": ["Our DFT code, r²SCAN single point, 2 runs (10 atoms): 8 s (105 k-points) and 12 s (360 k-points) on 4 vCPUs (AMD EPYC).", "Our DFT code, HSE06 single point with band energies, 2 runs (10 atoms, 150 k-points, bands at 4 k-points): 76 to 77 s each on 16 vCPUs (AMD EPYC).", "Our DFT code, HSE06 single point (10 atoms, 150 k-points): 38 s on 16 vCPUs (AMD EPYC).", "Our DFT code, r²SCAN single point with band energies (10 atoms, 189 k-points, bands at 4 k-points): 9 s on 4 vCPUs (AMD EPYC).", "Our DFT code, r²SCAN DFPT permittivity and Born charges with their ground state (10 atoms, 105 k-points): 1.7 min on 16 vCPUs (AMD EPYC).", "Our DFT code, r²SCAN DFPT Γ-point phonons with their ground state (10 atoms, 105 k-points): 9.4 min on 16 vCPUs (AMD EPYC).", "pydefect, finite-size charge corrections, 12 runs: 2 s each on 4 vCPUs, summing to 24 s.", "Its runs, timed or not, include those on the perfect crystal, and the semilocal search for the defect's structures."]}}